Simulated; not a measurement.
{"formula": "Y2HfO5", "space_group": "Cmcm", "property": "Raman spectrum", "method": {"name": "harmonic modes at Γ, from force constants, Born charges and Raman tensors by perturbation theory in r²SCAN, with Placzek's formula for a powder's areas at 532 nm and 300 K, off resonance", "program": "The DFT code, with our own scripts for the modes, their symmetries and their areas", "known_error": "In our tests on 40 insulators, half of 110 measured Raman lines were met within 1.4%, and nine in ten within 7%; the line of largest area was the one that is measured strongest in 8 of 10 crystals (whose spectra we took from memory), and no efficiency was set against a measured one."}, "notes": ["Strongest means of largest area. Widths aren't calculated, and a narrow line may stand taller.", "Only a few kinds of bond are examined in naming a mode's motion, so it may also stretch others.", "The values leave out spin–orbit coupling.", "The remaining notes are on the crystal's structure and ground state.", "The gap in r²SCAN is typically 20 to 30% too narrow, by our tests."], "caution": "The crystal's structure or ground state is in some doubt; see the notes after the results.", "values": {"lines_allowed_by_symmetry": 24, "strongest_line_cm-1": 569, "strongest_line_percent_of_area": 21, "strongest_line_efficiency_1e-9_per_cm_per_sr": 63, "total_efficiency_1e-9_per_cm_per_sr": 290, "lines": [{"frequency_cm-1": 74, "symmetry": "B1g", "area_percent_of_strongest": 31, "kinetic_energy_and_motion": "Hf 83%"}, {"frequency_cm-1": 101, "symmetry": "Ag", "area_percent_of_strongest": 6, "kinetic_energy_and_motion": "Hf 77%"}, {"frequency_cm-1": 116, "symmetry": "B2g", "area_percent_of_strongest": 8, "kinetic_energy_and_motion": "O 90%"}, {"frequency_cm-1": 138, "symmetry": "B3g", "area_percent_of_strongest": 5, "kinetic_energy_and_motion": "Hf 51%, Y 44%"}, {"frequency_cm-1": 157, "symmetry": "B1g", "area_percent_of_strongest": 23, "kinetic_energy_and_motion": "Y 70%, O 28%"}, {"frequency_cm-1": 173, "symmetry": "B2g", "area_percent_of_strongest": "<1", "kinetic_energy_and_motion": "Y 85%"}, {"frequency_cm-1": 177, "symmetry": "B3g", "area_percent_of_strongest": "<1", "kinetic_energy_and_motion": "Y 49%, Hf 36%"}, {"frequency_cm-1": 188, "symmetry": "B1g", "area_percent_of_strongest": 48, "kinetic_energy_and_motion": "O 71%"}, {"frequency_cm-1": 194, "symmetry": "Ag", "area_percent_of_strongest": 16, "kinetic_energy_and_motion": "Y 98%"}, {"frequency_cm-1": 249, "symmetry": "B3g", "area_percent_of_strongest": 15, "kinetic_energy_and_motion": "Y 84%"}, {"frequency_cm-1": 277, "symmetry": "Ag", "area_percent_of_strongest": 37, "kinetic_energy_and_motion": "Y 63%, O 31%"}, {"frequency_cm-1": 334, "symmetry": "Ag", "area_percent_of_strongest": 6, "kinetic_energy_and_motion": "O 68%, Y 21%"}, {"frequency_cm-1": 348, "symmetry": "B3g", "area_percent_of_strongest": 13, "kinetic_energy_and_motion": "O 82%, Y 18%"}, {"frequency_cm-1": 377, "symmetry": "B3g", "area_percent_of_strongest": "<1", "kinetic_energy_and_motion": "O 96%"}, {"frequency_cm-1": 379, "symmetry": "Ag", "area_percent_of_strongest": 41, "kinetic_energy_and_motion": "O 92%"}, {"frequency_cm-1": 417, "symmetry": "B1g", "area_percent_of_strongest": "<1", "kinetic_energy_and_motion": "O 92%; stretches Hf–O"}, {"frequency_cm-1": 425, "symmetry": "Ag", "area_percent_of_strongest": 24, "kinetic_energy_and_motion": "O 100%; stretches Hf–O"}, {"frequency_cm-1": 457, "symmetry": "B3g", "area_percent_of_strongest": "<1", "kinetic_energy_and_motion": "O 94%"}, {"frequency_cm-1": 469, "symmetry": "B3g", "area_percent_of_strongest": 21, "kinetic_energy_and_motion": "O 99%; stretches Hf–O"}, {"frequency_cm-1": 476, "symmetry": "Ag", "area_percent_of_strongest": 39, "kinetic_energy_and_motion": "O 99%"}, {"frequency_cm-1": 536, "symmetry": "B2g", "area_percent_of_strongest": 13, "kinetic_energy_and_motion": "O 95%"}, {"frequency_cm-1": 569, "symmetry": "B1g", "area_percent_of_strongest": 100, "kinetic_energy_and_motion": "O 98%"}, {"frequency_cm-1": 691, "symmetry": "B3g", "area_percent_of_strongest": "<1", "kinetic_energy_and_motion": "O 95%; stretches Hf–O"}, {"frequency_cm-1": 715, "symmetry": "Ag", "area_percent_of_strongest": 18, "kinetic_energy_and_motion": "O 99%; stretches Hf–O"}], "optical_modes_by_where_symmetry_allows_them": {"Raman": "8Ag + 5B1g + 3B2g + 8B3g", "infrared": "7B1u + 7B2u + 4B3u", "neither Raman nor infrared": "3Au"}, "mean_electronic_permittivity": 3.57}, "structure": {"cell": {"a": 4.091, "b": 11.187, "c": 10.835}, "sites": [["Y", "8f", 0, 0.1395, 0.0662], ["Hf", "4c", 0, 0.8232, 0.25], ["O", "4c", 0, 0.2654, 0.25], ["O", "8f", 0, 0.0486, 0.6191], ["O", "8f", 0, 0.2909, 0.5875]], "relaxed_in": "r²SCAN", "starting_structure": "a calculated one from the Materials Project"}, "ground_state": {"method": "r²SCAN", "program": "dft", "energy_above_hull_meV_per_atom": 50, "magnetic_order": "none"}, "notes_on_the_results": {"notes": ["In the vibration at 569 cm⁻¹, with the largest move of an atom taken as 0.1 Å, the first-order changes of length include −0.08 to +0.08 Å for Hf–O (2.02 to 2.17 Å long, and changing most at 2.15) and −0.10 to +0.10 Å for Y–O (2.18 to 2.44 Å long, and changing most at 2.20).", "For the three strongest lines, the sites with at least 15% of the kinetic energy are: O3 (71%) and O1 (26%) in the B1g line at 569 cm⁻¹; O2 (71%) in the B1g line at 188 cm⁻¹; O3 (54%), O2 (20%) and O1 (18%) in the Ag line at 379 cm⁻¹. An element's sites are numbered in the structure's order.", "A separate calculation of its harmonic spectrum, by frozen waves, found no imaginary mode at its own wavevectors.", "The remaining notes are on the crystal's structure and ground state.", "Another structure of this formula, one from the Materials Project in space group Pnma, lies 18 meV per atom below the crystal."]}, "run_times": {"this_property": ["r²SCAN DFPT Γ-point phonons, permittivity and Born charges with their ground state (16 atoms, 48 k-points, further k-points of its own for the field's response): 43 s on 16 vCPUs (AMD EPYC).", "r²SCAN DFPT Raman tensors and χ⁽²⁾ with their ground state (16 atoms, 12 k-points, 48-point k-mesh for the density and further k-points of its own for the field's response): 63 s on 16 vCPUs (AMD EPYC).", "Together these used 28 vCPU-minutes."]}}